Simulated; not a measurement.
{"formula": "Ba2PaSb3", "space_group": "C2/m", "property": "relaxed structure and formation energy", "method": {"name": "r²SCAN+rVV10", "program": "dft", "known_error": "On compounds of Pa to Cm in our tests, with or without rVV10, it missed over 50 measured formation enthalpies by 0.07 to 0.08 eV per atom and 147 volumes by 2.2% on average. Its competing phases and elements may have used any of our builds. Put on one zero, their energies agreed within 0.13 meV per atom in nine of ten, but about one magnetic run in fifty ended in another state."}, "notes": ["A learned potential took the relaxation's first steps, and DFT finished it. No distortion of lower symmetry was looked for, except any that an order of spins or orbitals brings, so the crystal may be unstable against one.", "The values with spin–orbit coupling rest on a further run, with no atom moved. All the others leave it out. With Pa to Cm we haven't tested the coupling's effect on the formation energy against measurement, and it can differ much between functionals and between programs.", "The hull is built from a list of measured and predicted phases of these elements, in the same method. Most of those were relaxed by a learned potential and then loosely by DFT, which in a few left the potential's cell as it was.", "In our tests the cohesive energies of Th to Cm missed by up to 1 eV per atom.", "A label such as Ba1 counts that element's sites, in the structure's order.", "The formation energy is relative to bcc Ba, tetragonal Pa and rhombohedral Sb.", "Few compounds of Pa have been made, so a missing competing phase is likelier than usual.", "Protactinium has no stable isotope, so this crystal is radioactive.", "Without spin–orbit coupling, a narrow gap in r²SCAN+rVV10 of a compound of Sb, Te, Hg or Tl can be too wide as well as too narrow."], "structure": {"cell": {"a": 8.158, "b": 14.127, "c": 8.34, "beta": 109.15}, "sites": [["Ba", "2a", 0, 0, 0], ["Ba", "2d", 0, 0.5, 0.5], ["Ba", "4g", 0, 0.3419, 0], ["Pa", "4h", 0, 0.1682, 0.5], ["Sb", "4i", 0.2055, 0, 0.7107], ["Sb", "8j", 0.2447, 0.1825, 0.2844]], "relaxed_in": "r²SCAN+rVV10", "before_relaxation": {"source": "a calculated one from the Alexandria database", "space_group": "C2/m", "cell": {"a": 8.225, "b": 14.255, "c": 8.401, "beta": 109.23}, "sites": [["Ba", "2a", 0, 0, 0], ["Ba", "2d", 0, 0.5, 0.5], ["Ba", "4g", 0, 0.3414, 0], ["Pa", "4h", 0, 0.1682, 0.5], ["Sb", "4i", 0.2044, 0, 0.7096], ["Sb", "8j", 0.2447, 0.1828, 0.2863]]}}, "values": {"formation_energy_eV_per_atom": -1.067, "energy_above_hull_meV_per_atom": 0, "cohesive_energy_eV_per_atom": 4.35, "band_gap_eV": 0.82, "gap_is_direct": false, "least_direct_gap_eV": 0.93, "density_g_per_cm3": 6.37, "volume_Å3_per_atom": 37.83, "magnetic_order": "none", "formation_energy_with_spin_orbit_eV_per_atom": -1.089, "band_gap_with_spin_orbit_eV": 0.74, "least_direct_gap_with_spin_orbit_eV": 0.8, "dimensions_of_bonding": 3, "is_polar": false, "nearest_neighbours_Å": {"Pa–Sb": 3.09, "Ba–Sb": 3.36}, "neighbours": {"Ba1": "6 Sb (2 at 3.36 and 4 at 3.63 Å) [octahedron, angles 80 to 100°]", "Ba2": "6 Sb (2 at 3.41 and 4 at 3.43 Å) [octahedron, angles 82 to 98°]", "Ba3": "6 Sb (2 at 3.40, 2 at 3.58 and 2 at 3.65 Å) [octahedron, angles 79 to 103°]", "Pa": "6 Sb (2 at 3.09 and 4 at 3.10 Å) [octahedron, angles 80 to 94°]", "Sb1": "2 Pa at 3.10 Å and 4 Ba (1 at 3.36, 1 at 3.41 and 2 at 3.58 Å)", "Sb2": "2 Pa at 3.09 and 3.10 Å and 4 Ba at 3.40 to 3.65 Å"}, "shortest_distances_of_other_pairs_Å": {"Sb–Sb": 3.98}, "lowest_mixture_of_other_formulas": [{"formula": "Ba5Sb4", "space_group": "Cmce", "share_of_atoms": 0.6, "formation_energy_eV_per_atom": -1.316, "structure_is_from": "the Materials Project"}, {"formula": "Pa3Sb4", "space_group": "I-43d", "share_of_atoms": 0.35, "formation_energy_eV_per_atom": -0.649, "structure_is_from": "the Materials Project"}, {"formula": "PaSb2", "space_group": "P4/nmm", "share_of_atoms": 0.05, "formation_energy_eV_per_atom": -0.632, "structure_is_from": "the Materials Project"}], "energy_above_that_mixture_meV_per_atom": -19}, "notes_on_the_results": {"notes": ["Another structure of this formula, one built by analogy with a form of Sr₂PaSb₃, in space group Fddd, lies 4 meV per atom below the crystal, which counts as a tie, and has nearly the same volume.", "The relaxed crystal is itself among the listed phases, one from Alexandria.", "No moments survive from a start with parallel spins.", "The band gap is indirect, from Γ to the zone-boundary point k = (0, 1, 0). The least direct gap lies at a point near k = (0.52, 0.42, −0.48). Here k is in the reciprocal axes of the conventional cell."]}, "run_times": {"relaxation_and_ground_state": ["The learned potential PET-MAD, first guess at the structure, which DFT may not use (12 atoms): 17 s on 4 vCPUs (AMD EPYC).", "r²SCAN+rVV10 single point, 2 runs (12 atoms, 3×3×3 k-mesh): 27 s and 51 s (spin-polarised) on 4 vCPUs (Intel Xeon).", "r²SCAN+rVV10 single point (12 atoms, 128 k-points): 16 s on 16 vCPUs (Intel Xeon).", "r²SCAN+rVV10 relaxation, 2 runs (12 atoms): 20 s (100 k-points, 2 steps) and 21 s (36 k-points, 6 steps) on 16 vCPUs (Intel Xeon).", "r²SCAN+rVV10 single point with band energies, 2 runs (12 atoms, 63 k-points): 13 s (bands at 50 k-points) and 18 s (bands at 85 k-points) on 16 vCPUs.", "r²SCAN+rVV10+SOC single point with band energies (12 atoms, 3×3×3 k-mesh, bands at 12 k-points): 27 s on 16 vCPUs (Intel Xeon).", "Together these used 37 vCPU-minutes."]}}